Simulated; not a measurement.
{"formula": "Ba4Lu6O13", "space_group": "Iba2", "property": "large polarons", "method": {"name": "r²SCAN, by Fröhlich's model and Feynman's solution of it, from the band masses, the Born charges and the vibrations at Γ", "program": "dft", "known_error": "In our tests on six simple semiconductors and halides, the electrons' coupling lay within 20% of the value that follows from measurements in five (listed by Devreese, arXiv:cond-mat/0004497) and was half of it in CuCl (whose measured phonon we took from memory), and holes, edges of d or f bands and compounds of Pb, Bi or Po weren't tested."}, "notes": ["r²SCAN puts lutetium's filled 4f level too high, which may make the holes too heavy. In our tests on 66 wide-gap oxides of Lu, their conductivity mass in r²SCAN was typically 1.5 times that on HSE06's bands, and in 20 it was over twice that.", "Masses are in electron masses, at the polar phonons' energy from each band edge, and α is the Fröhlich coupling. The model leaves out short-range forces, which can trap a carrier whatever its α.", "Here k is in the reciprocal vectors of the cell that is given.", "The remaining notes are on the crystal's structure and ground state.", "The gap in r²SCAN is typically 20 to 30% too narrow, by our tests."], "caution": "Some of these results are doubtful; see the notes after them.", "structure": {"cell": {"a": 12.184, "b": 20.907, "c": 5.982}, "sites": [["Ba", "8c", 0.1202, 0.3337, 0], ["Ba", "8c", 0.1423, 0.1584, 0.0056], ["Lu", "8c", 0.1036, 0.4502, 0.5117], ["Lu", "8c", 0.1233, 0.2419, 0.5012], ["Lu", "8c", 0.129, 0.0351, 0.5758], ["O", "4a", 0, 0, 0.3146], ["O", "8c", 0.0037, 0.2351, 0.7591], ["O", "8c", 0.0671, 0.4507, 0.8644], ["O", "8c", 0.1162, 0.3512, 0.4814], ["O", "8c", 0.1442, 0.1307, 0.5038], ["O", "8c", 0.2267, 0.0315, 0.8869], ["O", "8c", 0.2495, 0.2534, 0.7513]], "relaxed_in": "r²SCAN", "starting_structure": "a calculated one from the Materials Project"}, "values": {"electron_frohlich_coupling": 2.34, "electron_polaron_binding_meV": 126, "electron_polaron_mass_m_e": 0.79, "hole_frohlich_coupling": 4.05, "hole_polaron_binding_meV": 227, "hole_polaron_mass_m_e": null, "mean_longitudinal_polar_phonon_meV": 52}, "ground_state": {"method": "r²SCAN", "program": "dft", "energy_above_hull_meV_per_atom": 64, "magnetic_order": "none"}, "notes_on_the_results": {"notes": ["ε∞ is 3.89 and ε₀ is 17.1, and 1/ε∞ − 1/ε₀, as a mean over directions, is 0.198. The longitudinal polar modes that screen most lie between 30 and 77 meV.", "Electrons, at Γ: the conductivity mass is 0.50, and α uses ⟨√m⟩² = 0.50. Summed over the polar modes, α is 2.34, and with a mean phonon of 52 meV the length √(ħ/2mω) is 12.1 Å. The polaron is bound by 126 meV, and its mass is 0.79.", "Holes, at the zone-boundary point k = (0, 1, 0): the conductivity mass is 1.1, and α uses ⟨√m⟩² = 1.6. Summed over the polar modes, α is 4.05, and with a mean phonon of 53 meV the length √(ħ/2mω) is 6.8 Å. The polaron is bound by 227 meV, and its mass is 7.1. With the band's anisotropy, the coupling is taken to add to the polaron's mass as α = 5.88 would in a round band. By direction and band, the masses run from about 0.52 to 13 or more, so one mass stands for them only roughly. The polaron's mass counts as no value, since at so strong a coupling it rises steeply with any error in α, and the carrier may trap itself.", "The remaining notes are on the crystal's structure and ground state.", "The crystal's relaxation began in space group P1 with 46 atoms in the primitive cell, and ended within 0.03 Å of the higher symmetry of space group Iba2."]}, "run_times": {"this_property": ["r²SCAN DFPT Γ-point phonons, permittivity and Born charges with their ground state (46 atoms, 24 k-points, further k-points of its own for the field's response): 41 min on 16 vCPUs (AMD EPYC).", "r²SCAN single point with band energies, 2 runs (46 atoms, 16 k-points, bands at 189 k-points): 2.4 to 8.2 min each on 16 vCPUs.", "Together these used 14 vCPU-hours."]}}